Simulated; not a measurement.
{"formula": "BaYCuTe3", "space_group": "P2_1/m", "property": "relaxed structure and formation energy", "method": {"name": "r²SCAN+rVV10", "program": "dft"}, "notes": ["The values with spin–orbit coupling rest on a further run, with no atom moved. All the others leave it out.", "The hull is built from a list of measured and predicted phases of these elements, in the same method. Most of those were relaxed by a learned potential and then loosely by DFT, which in a few left the potential's cell as it was.", "In our tests the cohesive energies of 22 transition metals missed by 0.4 eV per atom on average, and a compound carries its elements' errors in proportion.", "A label such as Te1 counts that element's sites, in the structure's order.", "The formation energy is relative to bcc Ba, hcp Y (ferromagnetic in r²SCAN+rVV10, unlike the real metal; the moments lower that metal by about 40 meV per Y atom), fcc Cu and trigonal Te.", "r²SCAN+rVV10 puts Cu's and Ag's filled d levels too high, so such a compound's gap is typically 0.6 to 1.1 eV too narrow, and can close."], "caution": "Some of these results are doubtful; see the notes after them.", "values": {"formation_energy_eV_per_atom": -1.454, "energy_above_hull_meV_per_atom": 27, "cohesive_energy_eV_per_atom": 4.49, "band_gap_eV": 0.55, "gap_is_direct": true, "least_direct_gap_eV": 0.55, "density_g_per_cm3": 5.76, "volume_Å3_per_atom": 32.3, "magnetic_order": "none", "formation_energy_with_spin_orbit_eV_per_atom": -1.446, "band_gap_with_spin_orbit_eV": 0.47, "least_direct_gap_with_spin_orbit_eV": 0.47, "dimensions_of_bonding": 3, "is_polar": false, "nearest_neighbours_Å": {"Cu–Te": 2.64, "Y–Te": 3.01, "Ba–Te": 3.45}, "neighbours": {"Ba": "7 Te (2 at 3.45, 4 at 3.48 and 1 at 3.62 Å)", "Y": "6 Te at 3.01 to 3.11 Å [YTe₆ octahedron]", "Cu": "4 Te (1 at 2.64 and 3 at 2.69 Å) and 2 Cu at 2.87 Å [CuTe₄ tetrahedron, angles 103 to 115°]", "Te1": "1 Cu at 2.69 Å, 2 Y at 3.06 Å and 3 Ba (2 at 3.48 and 1 at 3.62 Å)", "Te2": "3 Y (2 at 3.08 and 1 at 3.11 Å) and 2 Ba at 3.48 Å", "Te3": "3 Cu (1 at 2.64 and 2 at 2.69 Å), 1 Y at 3.01 Å and 2 Ba at 3.45 Å"}, "shortest_distances_of_other_pairs_Å": {"Y–Cu": 3.7, "Ba–Cu": 3.7}, "lowest_mixture_of_other_formulas": [{"formula": "BaY2Te4", "space_group": "Pnma", "share_of_atoms": 0.583, "formation_energy_eV_per_atom": -1.85, "structure_is_from": "the Materials Project"}, {"formula": "Cu7Te4", "space_group": "P-3m1", "share_of_atoms": 0.229, "formation_energy_eV_per_atom": -0.071, "structure_is_from": "OQMD"}, {"formula": "BaTe", "space_group": "Fm-3m", "share_of_atoms": 0.167, "formation_energy_eV_per_atom": -2.114, "structure_is_from": "the Materials Project"}, {"formula": "Cu", "share_of_atoms": 0.021}], "energy_above_that_mixture_meV_per_atom": -7}, "measured": ["Measured on BaYCuTe3 (Cmcm): volume 30.44 Å³/atom (diffraction)."], "structure": {"cell": {"a": 9.343, "b": 4.397, "c": 9.773, "beta": 105.12}, "sites": [["Ba", "2e", 0.1904, 0.25, 0.2472], ["Y", "2e", 0.6745, 0.25, 0.1575], ["Cu", "2e", 0.0754, 0.25, 0.5822], ["Te", "2e", 0.1053, 0.25, 0.864], ["Te", "2e", 0.552, 0.25, 0.8296], ["Te", "2e", 0.7845, 0.25, 0.4757]], "relaxed_in": "r²SCAN+rVV10", "before_relaxation": {"source": "a calculated one from the Open Quantum Materials Database", "space_group": "P2_1/m", "cell": {"a": 8.94, "b": 4.437, "c": 10.424, "beta": 106.01}, "sites": [["Ba", "2e", 0.2225, 0.25, 0.283], ["Y", "2e", 0.6875, 0.25, 0.1571], ["Cu", "2e", 0.0779, 0.25, 0.5922], ["Te", "2e", 0.079, 0.25, 0.8503], ["Te", "2e", 0.5576, 0.25, 0.848], ["Te", "2e", 0.7707, 0.25, 0.459]]}}, "notes_on_the_results": {"notes": ["DFT reaches this structure both by itself and after a learned potential has taken the relaxation's first steps. No distortion of lower symmetry was looked for, except any that an order of spins or orbitals brings, so the crystal may be unstable against one.", "With a gap as narrow as this crystal's, r²SCAN+rVV10 can put the wrong valley lowest, as it does in Ge.", "Through its 7 Te, Ba shares faces with 2 Ba, edges with 2 Ba, 4 Y and 3 Cu, and corners with 6 Y and 3 Cu. Through its 6 Te, Y shares edges with 4 Ba, 4 Y and 2 Cu, and corners with 6 Ba and 1 Cu. Through its 4 Te, Cu shares edges with 3 Ba, 2 Y and 2 Cu, and corners with 3 Ba, 1 Y and 2 Cu (Cu–Te–Cu 109°).", "The crystal lies 27 meV per atom above another structure of this formula, a measured one (COD 1522271) in space group Cmcm. That structure has a formation energy of −1.482 eV per atom and 30.8 Å³ per atom, and is listed with 12 atoms in its primitive cell. On its own mesh of k-points, that structure's gap is 0.8 eV in r²SCAN+rVV10 (a full calculation, which looks between those k-points, may find it up to 1 eV narrower, or closed).", "No moments survive from a start with parallel spins.", "The band gap is direct, at Γ."], "on_the_method": {"known_error": "On compounds with a large volume per atom in our tests, it missed measured formation enthalpies by 0.06 eV per atom and volumes by 1.7% on average. Its competing phases and elements may have used any of our builds. Put on one zero, their energies agreed within 0.13 meV per atom in nine of ten, but about one magnetic run in fifty ended in another state."}}, "run_times": {"relaxation_and_ground_state": ["The learned potential PET-MAD, first guess at the structure, which DFT may not use (12 atoms): 14 s on 4 vCPUs (AMD EPYC).", "r²SCAN+rVV10 single point, 3 runs (12 atoms): from 14 s (36 k-points) to 23 s (30 k-points, spin-polarised) on 4 vCPUs (AMD EPYC), summing to 58 s.", "r²SCAN+rVV10 single point, 3 runs (12 atoms): from 9 s (100 k-points) to 12 s (128 k-points) on 16 vCPUs (AMD EPYC), summing to 33 s.", "r²SCAN+rVV10 relaxation, 3 runs (12 atoms): from 8 s (30 k-points, 2 steps) to 13 s (30 k-points, 6 steps) on 16 vCPUs (AMD EPYC), summing to 33 s.", "r²SCAN+rVV10 single point with band energies, 2 runs (12 atoms, 60 k-points): 12 s (bands at 15 k-points) and 13 s (bands at 124 k-points) on 16 vCPUs (AMD EPYC).", "r²SCAN+rVV10+SOC single point with band energies (12 atoms, 36 k-points, bands at 12 k-points): 18 s on 16 vCPUs (AMD EPYC).", "Together these used 34 vCPU-minutes."]}}